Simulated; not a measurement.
{"formula": "Tl4CeTe4", "space_group": "C2/m", "property": "Bader charges", "method": {"name": "r²SCAN+rVV10, with Bader's analysis of the density", "program": "our DFT code", "known_error": "In our tests on over 100 crystals, our DFT code's and VASP's mean charges of an element differed by 0.01 e in the median, and by about 0.3 e at most, in perchlorates, where our DFT code's match a calculation with all the electrons."}, "notes": ["Sites are numbered by element in the order of the structure's list, and are given only where an element's atoms differ by 0.05 e or more.", "A Bader charge is not an oxidation state: in a salt it's usually smaller, and in an alloy it also counts how the atoms share the space.", "Our own script averages the atoms' charges, and gives any maximum of the density on a bond between two like atoms of a non-metal or metalloid to those atoms.", "The values leave out spin–orbit coupling.", "The remaining notes are on the crystal's structure and ground state.", "r²SCAN leaves the 4f electron of trivalent Ce at the Fermi level, which can make an insulator a metal. A partly filled 4f shell has several states in r²SCAN, and a calculation can end in one that is up to 0.1 eV per atom above the lowest.", "With spin–orbit coupling a gap in r²SCAN+rVV10 is usually too narrow, so it needn't be nearer the real one than the gap without."], "caution": "The crystal's structure or ground state is in some doubt; see the notes after the results.", "structure": {"cell": {"a": 14.636, "b": 4.586, "c": 10.932, "beta": 119.53}, "sites": [["Tl", "4i", 0.1862, 0, 0.7519], ["Tl", "4i", 0.4251, 0, 0.5962], ["Ce", "2a", 0, 0, 0], ["Te", "4i", 0.1746, 0, 0.3059], ["Te", "4i", 0.387, 0, 0.064]], "relaxed_in": "r²SCAN+rVV10", "starting_structure": "a calculated one from the Alexandria database"}, "values": {"mean_charges_e": {"Tl": 0.41, "Ce": 1.67, "Te": -0.83}, "charges_of_unlike_sites_e": {"Tl1": 0.43, "Tl2": 0.38, "Te1": -0.79, "Te2": -0.86}, "mean_basin_volumes_Å3": {"Tl": 33.4, "Ce": 21.5, "Te": 41.0}}, "ground_state": {"method": "r²SCAN+rVV10", "program": "our DFT code", "energy_above_hull_meV_per_atom": 47, "magnetic_order": "none"}, "notes_on_the_results": {"notes": ["The remaining notes are on the crystal's structure and ground state.", "In r²SCAN+rVV10, a gap as narrow as this crystal's is often half the real one, or less.", "Its Ce comes out tetravalent, with no moment, which is doubtful in a compound without N, O, F or Cl: in our tests Ce was trivalent in all 30 such compounds that had a gap and a measured structure, though most of their formulas ask for that. So the real crystal, if it exists, may have moments on Ce, and then a narrower gap or none, whatever the method's usual error."]}, "run_times": {"this_property": ["Our DFT code, r²SCAN+rVV10 single point with Bader charges (9 atoms, 120 k-points): 55 s on 4 vCPUs (AMD EPYC)."]}}